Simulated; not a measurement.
{"formula": "Cs2LiHSe", "space_group": "Amm2", "property": "effective masses", "method": {"name": "r²SCAN+rVV10 without spin–orbit coupling or phonons, as the bare bands' conductivity masses, averaged over each edge's carriers at 300 K", "program": "The DFT code and BoltzTraP2 26.3.1", "known_error": "We have no test on bands as narrow as its holes', whose masses depend strongly on the functional, and whose real carriers often hop as small polarons, while in our tests the electrons' masses of 12 semiconductors were 8% off HSE06's."}, "notes": ["A carrier's mass is the harmonic mean over directions.", "The distance to the next band is the least at one k-point, among the states within 0.1 eV of the edge.", "Values are capped at 50 mₑ. A heavier mass is only rough, and the interpolation's noise can make it far too light.", "Coordinates of k are in the reciprocal axes of the conventional cell.", "The remaining notes are on the crystal's structure and ground state.", "The gap in r²SCAN+rVV10 is typically 20 to 30% too narrow, by our tests."], "values": {"electron_mass_mₑ": 0.72, "electron_masses_by_direction_mₑ": {"along a": 0.44, "along b": 0.54, "along c": "over 50"}, "electron_density_of_states_mass_mₑ": 1.9, "effective_density_of_conduction_states_at_300_K_per_cm3": 6.7e+19, "conduction_bottom_at": "near k = (0, 0.51, 0)", "distance_to_the_next_conduction_band_eV": 1.2, "hole_mass_mₑ": 3.3, "hole_masses_by_direction_mₑ": {"along c": 2.4, "along a": 3.7, "along b": 4.6}, "hole_density_of_states_mass_mₑ": 5.7, "effective_density_of_valence_states_at_300_K_per_cm3": 3.4e+20, "valence_top_at": "near k = (0, 0.28, 0)", "distance_to_the_next_valence_band_eV": 0.0}, "structure": {"cell": {"a": 4.43, "b": 4.864, "c": 14.722}, "sites": [["Cs", "2a", 0, 0, 0], ["Cs", "2b", 0.5, 0, 0.291], ["Li", "2a", 0, 0, 0.6769], ["H", "2a", 0, 0, 0.8002], ["Se", "2b", 0.5, 0, 0.5989]], "relaxed_in": "r²SCAN+rVV10", "starting_structure": "a calculated one from the Alexandria database"}, "ground_state": {"method": "r²SCAN+rVV10", "program": "dft", "energy_above_hull_meV_per_atom": 65, "magnetic_order": "none"}, "notes_on_the_results": {"notes": ["Electrons, whose edge lies at a point near k = (0, 0.51, 0): 0.44 mₑ along a, 0.54 along b and 70 along c, with a harmonic mean of 0.72. Their density-of-states mass, with all bands and valleys, is 1.92 mₑ. At the edge's own wavevector, the next band lies 1.48 eV higher. Among the states within 0.1 eV of the edge, that vertical distance falls to about 1.20 eV."]}, "run_times": {"this_property": ["r²SCAN+rVV10 single point with band energies, 3 runs (5 atoms, 75 k-points): from 6 s (bands at 1 k-point) to 18 s (bands at 68 k-points) on 4 vCPUs (Intel Xeon), summing to 37 s.", "r²SCAN+rVV10 single point with band energies, 4 runs (5 atoms, 75 k-points): from 5 s to 7 s (both of those: bands at 320 k-points) on 16 vCPUs (Intel Xeon), summing to 25 s.", "BoltzTraP2, band interpolation and Boltzmann transport (5 atoms, 4 bands, 740 irreducible k-points): 29 s on 4 vCPUs (Intel Xeon).", "Together these used 11 vCPU-minutes."]}}